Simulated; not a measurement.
{"formula": "K3AgSe2", "space_group": "R-3c", "property": "orbital make-up of the electronic states", "method": {"name": "r²SCAN+rVV10, with Löwdin's projections of the states", "program": "our DFT code", "known_error": "In our tests on 61 crystals, our DFT code and VASP agreed within 0.05 eV on a centre and 1 point on a share nine times in ten, but another choice of orbitals often changes a share by 10 to 60% of itself, and typically moves a centre by 0.1 eV, or by 0.3 for an early metal's d and 0.7 for a metal's p."}, "notes": ["Our DFT code projects the states on free atoms' orbitals, made orthogonal by Löwdin's method, and our own script averages over energy, so counts and shares are approximate.", "A shell's centre is the mean energy of the middle 80% of its filled states, over all its element's atoms, and its marks are the means around their 10% and 90% points. Its count includes its share of the bonds, so a formally empty shell has one too.", "Energies are from the valence-band top, and states are counted down to −12 eV, or −17 for K 3p and Se 4p. A shell may have gaps between its marks, so its centre is a mean and needn't be a level. Weight in a distant band can pull a mark far out, and the centre too.", "The shares of the highest filled and the lowest empty state are means over any states that are degenerate with them. Those within 0.3 eV can differ, since a flatter band nearby can outweigh that state.", "These states are calculated without spin–orbit coupling, which would split Se 4p.", "The remaining notes are on the crystal's structure and ground state.", "r²SCAN+rVV10 puts Cu's and Ag's filled d levels too high, so such a compound's gap is typically 0.6 to 1.1 eV too narrow, and can close."], "caution": "Some of these results are doubtful; see the notes after them.", "structure": {"cell": {"a": 8.773, "c": 18.545}, "sites": [["K", "18e", 0.2819, 0, 0.25], ["Ag", "6b", 0, 0, 0], ["Se", "12c", 0, 0, 0.1321]], "relaxed_in": "r²SCAN+rVV10", "starting_structure": "a calculated one, made by putting other elements into a structure from the Materials Project or the Crystallography Open Database and relaxing it with the learned potential PET-OMat"}, "values": {"filled_shells": {"K 3p": {"electrons_per_atom": 6.0, "centre_eV": -13.24, "lower_mark_eV": -13.4, "upper_mark_eV": -13.1}, "Ag 4d": {"electrons_per_atom": 9.8, "centre_eV": -3.33, "lower_mark_eV": -3.9, "upper_mark_eV": -2.4}, "Se 4p": {"electrons_per_atom": 5.2, "centre_eV": -0.73, "lower_mark_eV": -2.5, "upper_mark_eV": -0.1}}, "shares_within_0.3_eV_of_the_valence_band_top_percent": {"Se 4p": 86, "Ag 4d": 9, "the rest": 5}, "shares_within_0.3_eV_of_the_conduction_band_bottom_percent": {"Se 4p": 15, "Ag 4d": 6, "the rest": 79}, "shares_of_the_highest_filled_state_percent": {"Se 4p": 89, "Ag 4d": 8, "the rest": 3}, "shares_of_the_lowest_empty_state_percent": {"Se 4p": 11, "Ag 4d": 7, "the rest": 82}}, "ground_state": {"method": "r²SCAN+rVV10", "program": "our DFT code", "energy_above_hull_meV_per_atom": 7, "magnetic_order": "none"}, "notes_on_the_results": {"notes": ["The highest energy at which K 3p holds most of the states is −13.13 eV, and the next band begins 1.75 eV above that.", "The rest of the states lies in shells that aren't named, such as most elements' outer s, or in no orbital, as between the atoms. At the conduction-band bottom it is so large that the named shells are a poor description. Most metals' empty p shells aren't projected on, so their neighbours' counts and shares take in part of that weight."]}, "run_times": {"this_property": ["Our DFT code, r²SCAN+rVV10 single point with density of states (12 atoms, 4×4×4 k-mesh, 8×8×8 k-mesh for the density of states): 35 s on 16 vCPUs (Intel Xeon)."]}}